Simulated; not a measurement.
{"series": "Nb adatoms at steps of Cu", "what_changes": "the step", "about": "These values are gathered from the members' own records, and the series may have further members that aren't given here. A pair of members is compared in the methods that have both. The methods disagree on it if two put it in opposite orders, each by more than any stated margin, and it's otherwise too close to tell if one is within that margin. Signs are counted likewise. A percentage is null where the mean size is within the margin. Agreement between methods doesn't show that they're right.", "quantities": [{"quantity": "barrier for hopping along the step's foot, in eV", "methods_and_checks": ["Plane-wave PAW in the DFT code. Sites and paths were searched on a learned potential that was corrected to each member's first method, and were converged in every semilocal one, while any hybrid's values are single points. The steps lie only four to six rows apart, and wider terraces weren't tried. That, the slab's thinness and its k-mesh can each move a small value by a large part of itself. A barrier for hopping is the highest saddle on the lowest route that was found from the adatom's lowest site to a copy of it, less that site's energy. Against 5 measured barriers along steps, r²SCAN+rVV10's median error is 35% (0.27 eV), and against 10 measured Ehrlich–Schwoebel barriers it is 0.15 eV (120% of their mean size), with 0.68 eV the worst. PBEsol's are 39% and 136%, and RPBE's 30% and 98%. Always guessing the median measured value would err by 18% and 0.05 eV (44%), so both miss our marks. It was noticed afterwards that one measured descent probably counts from a trap at the step's brink. Counted so, r²SCAN+rVV10's median error falls to 0.10 eV (85%), which still misses. Real steps have kinks, at which descent can be easier."], "members": [{"member": "a B step (with a triangular microfacet) of Cu(111)", "note": "Its own record lists a doubt, and the adatom is only metastable on the surface.", "r²SCAN+rVV10": 0.194, "PBEsol": 0.266, "RPBE": 0.193}, {"member": "a close-packed step of Cu(100)", "note": "Its own record lists a doubt, and the adatom is only metastable on the surface.", "r²SCAN+rVV10": 0.306, "PBEsol": 0.364, "RPBE": 0.303}, {"member": "an A step (with a square microfacet) of Cu(111)", "note": "Its own record lists a doubt, and the adatom is only metastable on the surface.", "r²SCAN+rVV10": 0.258, "PBEsol": 0.295, "RPBE": 0.273}], "agreement": {"margin": 0.02, "all methods": {"on_each_member's_sign": {"agree": 3, "disagree": 0}, "on_each_pair's_order": {"agree": 3, "disagree": 0}}, "PBEsol against r²SCAN+rVV10": {"on_each_member's_sign": {"agree": 3, "disagree": 0}, "on_each_pair's_order": {"agree": 3, "disagree": 0}, "mean_difference": 0.0557, "mean_absolute_difference_as_percent_of_the_mean_size": 22.0, "mean_absolute_difference_in_changes_between_members_as_percent_of_their_mean_size": 31.3}, "RPBE against r²SCAN+rVV10": {"on_each_member's_sign": {"agree": 3, "disagree": 0}, "on_each_pair's_order": {"agree": 3, "disagree": 0}, "mean_difference": 0.00367, "mean_absolute_difference_as_percent_of_the_mean_size": 2.5, "mean_absolute_difference_in_changes_between_members_as_percent_of_their_mean_size": 16.1}}}, {"quantity": "Ehrlich–Schwoebel barrier, by a hop, in eV", "methods_and_checks": ["Plane-wave PAW in the DFT code. Sites and paths were searched on a learned potential that was corrected to each member's first method, and were converged in every semilocal one, while any hybrid's values are single points. The steps lie only four to six rows apart, and wider terraces weren't tried. That, the slab's thinness and its k-mesh can each move a small value by a large part of itself. An Ehrlich–Schwoebel barrier is the descent's saddle less that of the terrace's hop. Against 5 measured barriers along steps, r²SCAN+rVV10's median error is 35% (0.27 eV), and against 10 measured Ehrlich–Schwoebel barriers it is 0.15 eV (120% of their mean size), with 0.68 eV the worst. PBEsol's are 39% and 136%, and RPBE's 30% and 98%. Always guessing the median measured value would err by 18% and 0.05 eV (44%), so both miss our marks. It was noticed afterwards that one measured descent probably counts from a trap at the step's brink. Counted so, r²SCAN+rVV10's median error falls to 0.10 eV (85%), which still misses. Real steps have kinks, at which descent can be easier."], "members": [{"member": "a B step (with a triangular microfacet) of Cu(111)", "note": "Its own record lists a doubt, and the adatom is only metastable on the surface.", "r²SCAN+rVV10": 0.827, "PBEsol": 0.949, "RPBE": 0.767}, {"member": "a close-packed step of Cu(100)", "note": "Its own record lists a doubt, and the adatom is only metastable on the surface.", "r²SCAN+rVV10": 0.715, "PBEsol": 0.844, "RPBE": 0.634}, {"member": "an A step (with a square microfacet) of Cu(111)", "note": "Its own record lists a doubt, and the adatom is only metastable on the surface.", "r²SCAN+rVV10": 0.854, "PBEsol": 1.016, "RPBE": 0.806}], "agreement": {"margin": 0.02, "all methods": {"on_each_member's_sign": {"agree": 3, "disagree": 0}, "on_each_pair's_order": {"agree": 3, "disagree": 0}}, "PBEsol against r²SCAN+rVV10": {"on_each_member's_sign": {"agree": 3, "disagree": 0}, "on_each_pair's_order": {"agree": 3, "disagree": 0}, "mean_difference": 0.138, "mean_absolute_difference_as_percent_of_the_mean_size": 17.2, "mean_absolute_difference_in_changes_between_members_as_percent_of_their_mean_size": 28.8}, "RPBE against r²SCAN+rVV10": {"on_each_member's_sign": {"agree": 3, "disagree": 0}, "on_each_pair's_order": {"agree": 3, "disagree": 0}, "mean_difference": -0.063, "mean_absolute_difference_as_percent_of_the_mean_size": 7.9, "mean_absolute_difference_in_changes_between_members_as_percent_of_their_mean_size": 23.7}}}, {"quantity": "Ehrlich–Schwoebel barrier, by exchange, in eV", "methods_and_checks": ["Plane-wave PAW in the DFT code. Sites and paths were searched on a learned potential that was corrected to each member's first method, and were converged in every semilocal one, while any hybrid's values are single points. The steps lie only four to six rows apart, and wider terraces weren't tried. That, the slab's thinness and its k-mesh can each move a small value by a large part of itself. An Ehrlich–Schwoebel barrier is the descent's saddle less that of the terrace's hop. Against 5 measured barriers along steps, r²SCAN+rVV10's median error is 35% (0.27 eV), and against 10 measured Ehrlich–Schwoebel barriers it is 0.15 eV (120% of their mean size), with 0.68 eV the worst. PBEsol's are 39% and 136%, and RPBE's 30% and 98%. Always guessing the median measured value would err by 18% and 0.05 eV (44%), so both miss our marks. It was noticed afterwards that one measured descent probably counts from a trap at the step's brink. Counted so, r²SCAN+rVV10's median error falls to 0.10 eV (85%), which still misses. Real steps have kinks, at which descent can be easier."], "members": [{"member": "a B step (with a triangular microfacet) of Cu(111)", "note": "Its own record lists a doubt, and the adatom is only metastable on the surface.", "r²SCAN+rVV10": 0.022, "PBEsol": -0.012, "RPBE": -0.03}, {"member": "a close-packed step of Cu(100)", "note": "Its own record lists a doubt, and the adatom is only metastable on the surface.", "r²SCAN+rVV10": -0.041, "PBEsol": -0.223, "RPBE": -0.17}, {"member": "an A step (with a square microfacet) of Cu(111)", "note": "Its own record lists a doubt, and the adatom is only metastable on the surface.", "r²SCAN+rVV10": 0.191, "PBEsol": 0.075, "RPBE": 0.056}], "agreement": {"margin": 0.02, "all methods": {"on_each_member's_sign": {"agree": 2, "disagree": 1}, "on_each_pair's_order": {"agree": 3, "disagree": 0}}, "PBEsol against r²SCAN+rVV10": {"on_each_member's_sign": {"agree": 2, "disagree": 0, "too_close_to_tell": 1}, "on_each_pair's_order": {"agree": 3, "disagree": 0}, "mean_difference": -0.111, "mean_absolute_difference_as_percent_of_the_mean_size": 130.7, "mean_absolute_difference_in_changes_between_members_as_percent_of_their_mean_size": 63.8}, "RPBE against r²SCAN+rVV10": {"on_each_member's_sign": {"agree": 2, "disagree": 1}, "on_each_pair's_order": {"agree": 3, "disagree": 0}, "mean_difference": -0.105, "mean_absolute_difference_as_percent_of_the_mean_size": 124.4, "mean_absolute_difference_in_changes_between_members_as_percent_of_their_mean_size": 35.8}}}, {"quantity": "energy at the step's foot, from the terrace, in eV", "methods_and_checks": ["Plane-wave PAW in the DFT code. Sites and paths were searched on a learned potential that was corrected to each member's first method, and were converged in every semilocal one, while any hybrid's values are single points. The steps lie only four to six rows apart, and wider terraces weren't tried. That, the slab's thinness and its k-mesh can each move a small value by a large part of itself. It is negative where the step's foot binds the adatom more strongly than the terrace does. It wasn't checked against measurements."], "members": [{"member": "a B step (with a triangular microfacet) of Cu(111)", "note": "Its own record lists a doubt, and the adatom is only metastable on the surface.", "r²SCAN+rVV10": -1.033, "RPBE": -0.902}, {"member": "a close-packed step of Cu(100)", "note": "Its own record lists a doubt, and the adatom is only metastable on the surface.", "r²SCAN+rVV10": -0.772, "PBEsol": -0.828, "RPBE": -0.654}, {"member": "an A step (with a square microfacet) of Cu(111)", "note": "Its own record lists a doubt, and the adatom is only metastable on the surface.", "r²SCAN+rVV10": -1.018, "RPBE": -0.904}]}, {"quantity": "adsorption energy at the step's foot, in eV", "methods_and_checks": ["Plane-wave PAW in the DFT code. Sites and paths were searched on a learned potential that was corrected to each member's first method, and were converged in every semilocal one, while any hybrid's values are single points. The steps lie only four to six rows apart, and wider terraces weren't tried. That, the slab's thinness and its k-mesh can each move a small value by a large part of itself. An adsorption energy is from the clean slab and the free atom, and is negative where the atom binds. Against 26 measured adsorption energies of metal atoms, nearly all on metals, r²SCAN+rVV10's median error is 26% (0.53 eV; always guessing the measured median gives 15%), and it binds too strongly in 21. That misses our mark of 10%."], "members": [{"member": "a B step (with a triangular microfacet) of Cu(111)", "note": "Its own record lists a doubt, and the adatom is only metastable on the surface.", "r²SCAN+rVV10": -4.515, "PBEsol": -5.275, "RPBE": -3.958}, {"member": "a close-packed step of Cu(100)", "note": "Its own record lists a doubt, and the adatom is only metastable on the surface.", "r²SCAN+rVV10": -4.5, "PBEsol": -5.241, "RPBE": -3.916}, {"member": "an A step (with a square microfacet) of Cu(111)", "note": "Its own record lists a doubt, and the adatom is only metastable on the surface.", "r²SCAN+rVV10": -4.548, "PBEsol": -5.271, "RPBE": -3.959}], "agreement": {"margin": 0.02, "all methods": {"on_each_member's_sign": {"agree": 3, "disagree": 0}, "on_each_pair's_order": {"agree": 1, "disagree": 0, "too_close_to_tell": 2}}, "PBEsol against r²SCAN+rVV10": {"on_each_member's_sign": {"agree": 3, "disagree": 0}, "on_each_pair's_order": {"agree": 1, "disagree": 0, "too_close_to_tell": 2}, "mean_difference": -0.741, "mean_absolute_difference_as_percent_of_the_mean_size": 16.4, "mean_absolute_difference_in_changes_between_members_as_percent_of_their_mean_size": 77.1}, "RPBE against r²SCAN+rVV10": {"on_each_member's_sign": {"agree": 3, "disagree": 0}, "on_each_pair's_order": {"agree": 1, "disagree": 0, "too_close_to_tell": 2}, "mean_difference": 0.577, "mean_absolute_difference_as_percent_of_the_mean_size": 12.8, "mean_absolute_difference_in_changes_between_members_as_percent_of_their_mean_size": 66.7}}}]}